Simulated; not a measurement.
{"formula": "AgBiS2", "space_group": "R-3m", "property": "band gap under pressure", "method": {"name": "r²SCAN, from cells of slightly less and more volume with the shape and atoms relaxed, at 0 K", "program": "dft", "known_error": "In our tests of r²SCAN on nine mostly stiff crystals without moments, the gap's dE/d ln V was on average 1.0 eV from the measured one and its dE/dP 7 meV per GPa, though a soft crystal's error per GPa can be many times that."}, "notes": ["The remaining notes are on the crystal's structure and ground state.", "A measured crystal that otherwise matches it is reported with a distortion to a lower symmetry, which the calculated one lacks.", "A real form can lie above another if it is made at high pressure or temperature. DFT can also misrank two forms, as r²SCAN puts rutile above anatase, and hcp Co above bcc.", "r²SCAN puts Cu's and Ag's filled d levels too high, so such a compound's gap is typically 0.6 to 1.1 eV too narrow, and can close.", "With spin–orbit coupling a gap in r²SCAN is usually too narrow, so it needn't be nearer the real one than the gap without."], "caution": "Some of these results are doubtful; see the notes after them.", "values": {"gap_slope_with_pressure_meV_per_GPa": -14.0, "gap_slope_with_log_volume_eV": 0.94, "least_direct_gap_slope_with_log_volume_eV": 0.47, "hydrostatic_bulk_modulus_GPa": 66.9}, "structure": {"cell": {"a": 4.027, "c": 19.014}, "sites": [["Ag", "3a", 0, 0, 0], ["Bi", "3b", 0, 0, 0.5], ["S", "6c", 0, 0, 0.2524]], "relaxed_in": "r²SCAN", "starting_structure": "a measured one from the Crystallography Open Database"}, "ground_state": {"method": "r²SCAN", "program": "dft", "energy_above_hull_meV_per_atom": 10, "band_gap_eV": 0.79, "band_gap_with_spin_orbit_eV": 0.37, "magnetic_order": "none"}, "notes_on_the_results": {"notes": ["With 2% less and more volume (steps of 0.02 in ln V), and the shape and atoms relaxed, the pressure changes by +1.40 and −1.27 GPa, which is a bulk modulus of 66.9 GPa. Each 1% of volume changes a by 0.25% and c by 0.50%.", "The r²SCAN gap changes by −19 meV when squeezed and by +18 meV when stretched, so dE/d ln V is 0.94 eV and dE/dP is −14.0 meV per GPa.", "The least direct gap changes by −10 meV when squeezed and by +9 meV when stretched, so its dE/d ln V is 0.47 eV and its dE/dP is −7.1 meV per GPa.", "A slope of under 1 eV in the volume is within the method's error, so even its sign is unsure.", "Spin–orbit coupling more than halves the gap in r²SCAN, so these values, which leave it out, may be far off.", "The remaining notes are on the crystal's structure and ground state.", "The crystal's relaxation began in space group P-3m1 with 12 atoms in the primitive cell, and ended within 0.03 Å of the higher symmetry of space group R-3m.", "The crystal lies 10 meV per atom above another structure of this formula, one from our own calculations in space group P3_121."]}, "run_times": {"this_property": ["r²SCAN relaxation in a fixed cell, 5 runs (4 atoms, 500 k-points): from 6 s (1 step) to 11 s (3 steps) on 4 vCPUs (AMD EPYC), summing to 43 s.", "r²SCAN single point with band energies, 3 runs (4 atoms, 256 k-points, bands at 43 k-points): 7 s each on 4 vCPUs (AMD EPYC), summing to 21 s.", "Together these used 4.3 vCPU-minutes."]}}